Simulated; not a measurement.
{"material": "amorphous Si₇₈La₂₂ oxynitride with 47% N", "nominal_atomic_percent": {"La": 8.69, "N": 28.43, "O": 32.05, "Si": 30.83}, "how_its_cells_were_made": "The learned potential PET-MAD-S 1.6 cooled 6 melts of about 101 atoms (starting temperature 3800 to 4100 K) at 84 to 90 K/ps, with its pressure corrected to DFT's, to 45% of their starting temperature, and then to 300 K in a few ps. VASP, in r²SCAN+rVV10 without spin, then relaxed each glass's atoms and volume at 0 K. Springs kept the hot anions from pairing. So fast a quench leaves more disorder than a real glass has, and the composition may really crystallise or unmix.", "cell": "Number 5 of 6. One cell's values scatter about the glass's.", "atoms_in_the_cell": {"La": 9, "N": 29, "O": 32, "Si": 31}, "structure": {"method": "A learned potential's quench, last relaxed in r²SCAN+rVV10 by our DFT code.", "cubic_cell_side_angstrom": 11.082, "positions_angstrom": {"La": [[1.71, 2.24, 2.11], [2.97, 2.02, 6.13], [6.29, 3.06, 8.98], [10.29, 10.08, 5.54], [3.17, 0.11, 10.31], [6.32, 9.99, 5.0], [5.77, 7.65, 1.64], [10.63, 9.49, 10.09], [2.91, 7.59, 3.84]], "N": [[4.4, 5.78, 2.77], [7.09, 2.31, 3.15], [4.39, 6.02, 8.24], [6.87, 5.11, 4.15], [4.96, 10.32, 9.14], [6.2, 4.45, 6.85], [8.38, 0.38, 1.74], [8.1, 2.92, 5.61], [2.37, 4.5, 6.61], [8.89, 6.9, 8.01], [10.95, 1.08, 1.02], [2.57, 4.28, 1.22], [5.2, 3.32, 1.84], [6.67, 5.64, 9.14], [8.23, 4.11, 1.54], [6.86, 2.09, 0.07], [8.92, 0.47, 10.1], [0.6, 6.36, 5.28], [7.62, 9.35, 8.76], [0.06, 8.38, 7.31], [9.73, 5.07, 3.61], [0.51, 0.93, 9.46], [5.55, 7.87, 10.34], [5.01, 3.42, 4.69], [6.9, 9.23, 2.97], [10.63, 3.83, 5.89], [6.82, 10.15, 0.23], [9.86, 2.03, 3.58], [6.94, 0.9, 8.03]], "O": [[10.97, 4.67, 0.95], [2.61, 7.32, 6.64], [0.2, 5.62, 7.82], [2.0, 9.22, 10.45], [3.98, 9.66, 3.81], [9.16, 8.99, 1.25], [8.62, 4.23, 8.03], [9.77, 2.97, 10.54], [1.72, 6.62, 0.2], [10.24, 7.83, 3.49], [9.06, 5.42, 10.36], [4.97, 0.9, 3.53], [0.83, 0.76, 6.67], [10.79, 7.39, 9.78], [1.04, 6.23, 2.66], [4.82, 5.39, 0.04], [8.31, 8.96, 6.16], [6.47, 7.4, 7.02], [7.77, 6.63, 2.12], [9.85, 2.15, 7.73], [3.22, 0.26, 1.64], [0.62, 8.72, 1.39], [4.32, 1.72, 8.46], [9.72, 10.82, 7.81], [1.0, 3.59, 3.75], [10.45, 10.41, 3.04], [1.29, 8.92, 5.0], [4.37, 6.04, 5.41], [3.24, 8.22, 1.59], [2.49, 0.93, 4.03], [8.21, 0.31, 4.83], [4.73, 0.24, 6.43]], "Si": [[10.35, 1.45, 10.55], [10.6, 7.06, 8.22], [3.6, 0.03, 3.22], [5.21, 6.34, 9.8], [6.95, 2.97, 1.51], [9.29, 3.34, 6.82], [5.42, 2.45, 3.34], [10.87, 6.32, 3.78], [7.64, 0.63, 0.18], [1.32, 5.41, 1.21], [8.21, 11.01, 8.57], [10.93, 0.97, 7.92], [6.72, 3.9, 5.39], [1.11, 7.81, 6.17], [9.49, 4.29, 0.35], [5.09, 5.15, 4.16], [7.75, 9.86, 1.72], [4.19, 4.68, 1.44], [3.37, 5.86, 6.84], [5.28, 0.41, 7.95], [8.27, 1.81, 4.27], [0.74, 4.98, 6.4], [2.0, 8.17, 0.6], [10.53, 3.58, 4.16], [8.12, 5.3, 2.89], [8.35, 5.59, 8.94], [6.18, 9.35, 9.86], [7.87, 8.17, 7.49], [9.92, 0.78, 2.3], [10.39, 8.93, 2.3], [5.98, 5.91, 7.54]]}}, "density": {"method": "The volume that VASP's r²SCAN+rVV10 gave after the learned potential's quench.", "known_error": "It was 4% from the measured density (root mean square) in 45 oxide glasses and dense films.", "g_per_cm3": 3.71}, "thermal_conductivity": {"method": "Calculated by the harmonic theory of Allen and Feldman, in r²SCAN+rVV10 without spin, by our plane-wave PAW DFT code. That relaxed the cell's atoms again at its volume, to 0.003 eV/Å, and found its force constants by perturbation theory, at 500 eV and Γ. They were interpolated to 4×4×4 wavevectors, with the long-ranged forces of the Born charges. A mode's diffusivity sums its couplings to the others by the heat flux, and we gave that sum's delta function a Gaussian's standard deviation of 1.5 meV, which is four spacings of the lower half of the modes. The modes have Bose–Einstein statistics, and the structure is frozen at every temperature. Anharmonicity, the long free paths of sound waves, any electrons' heat and a film's interfaces are left out.", "known_error": "It usually reads low, and it failed its check on films. For about 55 bulk oxide glasses at room temperature, it gave a median 0.8 of the measured value, and 0.65 to 1.1 for eight in ten. About a quarter of those were measured as diffusivities, which we multiplied by our own heat capacities. For 19 oxide and nitride films the median was 0.8 too, but that range was 0.5 to 1.6, and it predicted the changes between one laboratory's films no better than assuming none. In–Zn and In–Ga–Zn oxides read 0.45 to 0.75, and no oxide of Hf or Zr could be checked. Other temperatures are nearly unchecked, and the cold values can be much lower still, as Si₃N₄'s was at 100 K.", "at_300_k_w_per_m_k": 0.751, "along_x_y_and_z_at_300_k_w_per_m_k": [0.768, 0.718, 0.766], "by_temperature_w_per_m_k": {"100 K": 0.324, "150 K": 0.478, "200 K": 0.596, "250 K": 0.684, "300 K": 0.751, "400 K": 0.843, "500 K": 0.9, "600 K": 0.937}}, "dielectric_response": {"method": "Perturbation theory in r²SCAN+rVV10 by our DFT code, on a shifted 2×2×2 mesh, with the ions' part from the harmonic modes at Γ. One soft mode can dominate that part in a cell.", "known_error": "These weren't themselves checked against measurements. In 356 oxide cells both constants were a median 2% above those of a method in VASP, whose static constant erred by about 25% against measured oxides. That one was 1.6 to 1.8 times too high for five of nine films with much La or Zr, and only 0.4 to 0.6 of the four highest measured constants, those of Nb₂O₅, SrTa₂O₆, LaLuO₃ and a bismuth borate.", "electronic_dielectric_constant": 3.49, "static_dielectric_constant": 9.77, "mean_born_charges_e": {"La": 3.99, "N": -2.4, "O": -2.05, "Si": 3.21}}, "run_times": ["r²SCAN+rVV10 relaxation, perturbation theory with a field and Allen–Feldman sums in our DFT code (101 atoms): 529 s on 16 vCPUs (AMD EPYC)."]}